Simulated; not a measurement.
{"property": "capture of carriers at a defect's level", "host": "α-quartz SiO₂", "formula": "SiO2", "space_group": "P3_221", "defect": "S on a site of O next to Sn on a site of Si", "symbol": "S_O–Sn_Si", "level": "(+2/+1)", "method": "Every value is calculated by DFT, and not measured, in our plane-wave PAW DFT code. Each is under its method's name: the screened hybrid HSE06; DD-r²SCAN, which is r²SCAN with a share of 1/ε∞ = 0.417 of unscreened exact exchange; the middle-range hybrid HISS; or plain r²SCAN, whose gap is too narrow. The cell has 144 sites, on r²SCAN's lattice, with one mean-value k-point and smooth cutoffs centred on 510 eV (HSE06 and HISS) and 540 eV (DD-r²SCAN and r²SCAN). Each charge's start came from a search of many sites, shapes and spins in r²SCAN and HSE06, on an earlier build. HSE06 relaxed those starts. To find two states that a downhill path joins, one charge's structure is then given the other charge and relaxed. Each method relaxed both states at those spins, and followed each along the line through the minima, with closed shells kept unpolarised. Lower electronic states were searched for at both minima's structures, and not at the other points. The points take a looser SCF tolerance than the default, which moved a test's energy by under 0.2 meV. Where the carrier leaves its orbital on the defect, the difference of the two curves is extended as a straight line. Levels have Kumagai and Oba's correction (Phys. Rev. B 89, 195205), and count from that method's own band edges. The ions beyond the cell are added, as a second vibration that a point charge displaces, to the relaxation energies, Huang–Rhys factors, light, barriers and cross-sections. Cross-sections follow Alkauskas, Yan and Van de Walle (Phys. Rev. B 90, 075202), on each method's anharmonic curves. All take HSE06's electron–phonon coupling with the bands within 26 meV of the edge, uncorrected for the cell's charge, and a point charge's Sommerfeld factor at HSE06's harmonic mean mass. That analysis is by our own code. There is no spin–orbit coupling, dispersion term, vibrational entropy or narrowing of the gap by vibrations.", "lab_check": {"result": "This kind missed most of the marks that were set before it was compared with measurements. Only its levels passed. The figures are HSE06's, mostly for Si, Ge and GaN, and no gate oxide or silicon nitride was checked.", "levels": "Passed in HSE06 and DD-r²SCAN, and missed in the other two. 55 of 57 were found, and missed by 0.13 eV on average (10% of the gap), and by up to 0.67. DD-r²SCAN's missed by 0.13, HISS's by 0.18 and r²SCAN's by 0.28. Differences within a host missed by 0.14 eV, which is 90% of their mean size, though those over 0.2 eV had the right sign in 93% of pairs. The only three in oxides (Ga₂O₃ and ZnO) were all about 0.4 eV too shallow (34 to 71% of their depth). HSE06's gaps of GaN and AlN are 8% too narrow, and the other hybrids' 5 to 16% too wide. Oxides' gaps may be further off.", "relaxation_energies": "Missed. 20 were too large by 0.17 eV on average (53% of the measured mean), as an offset and not a factor, and the other hybrids' were larger still. In GaN about 0.07 eV of that comes from how the measured ones are defined. Changes within a host were good to 28%, and those over 0.1 eV had the right sign in 96% of pairs. Ten phonon energies were 37% too low, largely as they leave out the ions beyond the cell.", "light": "Missed. All 16 energies were too low, by 0.45 eV on average (17%; DD-r²SCAN's missed by 12% and HISS's by 11%) and by up to 1.3 in ZnO, though changes over 0.2 eV within a host all had the right sign. Ten widths in GaN were within 11% on average, but their order was unreliable.", "cross_sections": "Missed badly. 30 of 44 got a value. The 16 that release under three times their relaxation energy were off by a median factor of 10, and by up to 10⁵. The other 14 were off by a median factor of about 6,000, and by up to 10¹⁰ or more, nearly all too low, as were all 7 at attractive centres.", "barriers": "Missed. The cross-sections' own had a value for only 11, which missed by 0.02 eV on average, or as much as their size. Of the 16 classical barriers on the curves, 8 were under 0.1 eV, and the rest were 0.12 to 2.3 eV. So a high barrier or a small cross-section here doesn't show that the real capture is slow."}, "known_error": "A random sample, of 69 levels of 25 defects, was repeated in HSE06 in a cell about twice as large, at one k-point. In gaps over 2 eV the levels moved by 0.3% of the gap on average, the relaxation energies by 1.5% of their mean and the barriers by 5% of theirs. In narrower gaps those were 1.3%, 7% and 27%, the last mostly in a few cases. Cross-sections typically moved under twofold, but at worst by over 10⁵ (in Ge). By the later, fuller set of those repeats, about one in nine distances between the minima, and one in seven Huang–Rhys factors, moved by 10% or more. Searching 26 crossings in all coordinates changed their barriers by about 20% of their mean, and lowered 5 by over 0.1 eV. In a small cell, VASP's HSE06 repeated 172 sums of the two relaxation energies to 0.3% of their mean in the wider gaps, and to 0.5% in the narrower. In one more it ended in another electronic state, and was 55% higher. A barrier that rests on an extended curve is rough. Searching 61 defects again, with three times the random moves, found a lower state at 7 of their 183 stable charges (4%).", "definitions": "Q is the mass-weighted distance along the straight line from the higher charge's minimum (x = 0) to the lower's (x = 1). A charge's relaxation energy is its energy at the other's structure above its own minimum. Its phonon energy is from the cell's curvature along Q about that minimum, and its Huang–Rhys factor counts the phonons in its relaxation. A barrier on the curves is the least classical energy at which the two states meet, with the carrier at its band's edge. Tunnelling or a crossing off the line can make a real activation energy far lower, and a repulsive centre's field adds to it. Marcus's is (released − λ)²/4λ, for the mean relaxation energy λ, where the two are within twofold. A capture is inverted if it releases more than the final charge's relaxation energy. Light's energies are vertical ones, between the level and that band's edge. They're given where they lie in the gap and both charges keep the carrier on the defect, and don't show that it glows. A width is at half height, for a Gaussian. It takes one vibration along the line for all those in the cell, and so is narrower than they would give wherever soft and stiff ones both take part. A cross-section is for direct capture by many phonons alone, into one final structure, and is the coefficient over √(3kT/m), with the density-of-states mass. It leaves out capture through excited or hydrogen-like states, other vibrations, Auger capture and light, so a real one can be far larger. The carrier is taken to be in its band, though many oxides trap holes by themselves. A host's atom between the sites, with an empty site beside it, has sometimes just swung aside by about 1 Å, with its bonds whole. A small v is a vacancy.", "notes_with_values_in_HSE06_unless_they_name_another_method": ["Some of these results are doubtful; see the notes after them."], "band_gap_eV": {"HSE06": 7.82, "DD-r²SCAN": 10.58, "HISS": 8.97, "r²SCAN": 6.61}, "level_above_valence_band_eV": {"HSE06": 2.07, "DD-r²SCAN": 3.7, "HISS": 2.76, "r²SCAN": 1.16}, "distance_between_the_minima_u½Å": {"HSE06": 7.97, "DD-r²SCAN": 9.05, "HISS": 8.74, "r²SCAN": 7.9}, "longest_move_of_an_atom_Å": {"HSE06": 0.73, "DD-r²SCAN": 0.79, "HISS": 0.78, "r²SCAN": 0.73}, "part_of_each_relaxation_energy_from_ions_beyond_the_cell_eV": 0.33, "states": [{"charge": 2, "net_spin_μB": 0, "structure_in_HSE06": "One S lies 0.65 Å from a 2-fold site of O, with 1 O at 1.76 Å and 1 Si at 2.19 Å. One Sn lies between the sites, with 5 O at 1.89 to 2.23 Å. A 4-fold site of Si is empty, 1.66 Å from the S and 1.54 Å from the Sn. Those two atoms are 3.15 Å apart.", "relaxation_energy_eV": {"HSE06": 1.6, "DD-r²SCAN": 2.04, "HISS": 1.93, "r²SCAN": 1.38}, "phonon_energy_meV": {"HSE06": 21, "DD-r²SCAN": 22, "HISS": 22, "r²SCAN": 20}, "Huang_Rhys_factor": {"HSE06": 64.0, "DD-r²SCAN": 81.0, "HISS": 77.0, "r²SCAN": 56.0}}, {"charge": 1, "net_spin_μB": 1, "structure_in_HSE06": "One O lies between the sites, with 1 Si at 1.72 Å, 1 S at 1.73 Å and 1 Sn at 2.15 Å. One S lies 0.79 Å from a 2-fold site of O, with 1 O at 1.73 Å and 1 Si at 2.17 Å. One Sn lies between the sites, with 4 O at 1.94 to 2.46 Å. A 4-fold site of Si is empty, 1.47 Å from the O, 1.85 Å from the S and 1.36 Å from the Sn. A 2-fold site of O is empty, 1.04 Å from the O, 2.57 Å from the S and 1.58 Å from the Sn. The two empty sites are 1.61 Å apart.", "relaxation_energy_eV": {"HSE06": 1.92, "DD-r²SCAN": 2.29, "HISS": 2.21, "r²SCAN": 1.78}, "phonon_energy_meV": {"HSE06": 15, "DD-r²SCAN": 16, "HISS": 16, "r²SCAN": 15}, "Huang_Rhys_factor": {"HSE06": 110.0, "DD-r²SCAN": 130.0, "HISS": 120.0, "r²SCAN": 98.0}}], "electron_capture": {"reaction": "S_O–Sn_Si(+2) + e⁻ → S_O–Sn_Si(+1)", "centre": "attractive", "energy_released_eV": {"HSE06": 5.75, "DD-r²SCAN": 6.88, "HISS": 6.21, "r²SCAN": 5.45}, "barrier_rests_on_an_extended_curve_in": "HSE06, DD-r²SCAN, HISS and r²SCAN", "barrier_on_the_curves_eV": {"HSE06": "over 2.5", "DD-r²SCAN": "over 2.5", "HISS": "over 2.5", "r²SCAN": "over 2.5"}, "Marcus's_barrier_eV": {"HSE06": 2.26, "DD-r²SCAN": "over 2.5", "HISS": 2.07, "r²SCAN": 2.37}, "emitted_light_eV": {"HSE06": 3.84, "DD-r²SCAN": 4.59, "HISS": 4.0, "r²SCAN": 3.66}, "its_width_at_0_K_eV": {"HSE06": 0.58, "DD-r²SCAN": 0.59, "HISS": 0.59, "r²SCAN": 0.56}, "absorbed_light_that_frees_the_carrier_eV": {"HSE06": 7.36, "DD-r²SCAN": 8.92, "HISS": 8.14}, "doubts_on_the_cross_section": "In HSE06 the capture releases over three times its relaxation energy, where one vibration gives far too little, and other routes usually take over. An attractive centre often captures much faster through its hydrogen-like states.", "direct_multiphonon_cross_section_at_300_K_cm²": {"HSE06": "under 1e-24", "DD-r²SCAN": "under 1e-24", "HISS": "under 1e-24", "r²SCAN": "under 1e-24"}, "in_HSE06": {"coupling_eV_per_u½Å": 0.0082, "coupling_taken_at": "S_O–Sn_Si(+1)", "Sommerfeld_factor_at_300_K": 51.0}}, "hole_capture": {"reaction": "S_O–Sn_Si(+1) + h⁺ → S_O–Sn_Si(+2)", "centre": "repulsive", "energy_released_eV": {"HSE06": 2.07, "DD-r²SCAN": 3.7, "HISS": 2.76, "r²SCAN": 1.16}, "barrier_on_the_curves_eV": {"HSE06": 0.08, "r²SCAN": 0.02}, "Marcus's_barrier_eV": {"HSE06": 0.01, "DD-r²SCAN": 0.27, "HISS": 0.06, "r²SCAN": 0.03}, "emitted_light_eV": {"HSE06": 0.47, "DD-r²SCAN": 1.66, "HISS": 0.83}, "its_width_at_0_K_eV": {"DD-r²SCAN": 0.52, "HISS": 0.52}, "absorbed_light_that_frees_the_carrier_eV": {"HSE06": 3.99, "DD-r²SCAN": 5.99, "HISS": 4.97, "r²SCAN": 2.94}, "doubts_on_the_cross_section": "In HSE06 the curves cross close to the minimum at which the coupling was taken, where a coupling that is linear in the move vanishes, so the cross-section may be off tenfold or more, mostly by being too small. A point charge overstates the repulsion of so heavy or weakly screened a carrier.", "direct_multiphonon_cross_section_at_300_K_cm²": {"HSE06": "under 1e-24", "DD-r²SCAN": "under 1e-24", "HISS": "under 1e-24"}, "in_HSE06": {"coupling_eV_per_u½Å": 0.004, "coupling_taken_at": "S_O–Sn_Si(+1)", "Sommerfeld_factor_at_300_K": 4.2e-10}}, "agreement_between_methods": {"the_level_lies": {"in the gap's lower half": "HSE06, DD-r²SCAN, HISS and r²SCAN"}, "the_lower_barrier_on_the_curves_is": {"the hole's": "HSE06, DD-r²SCAN, HISS and r²SCAN"}, "the_electron's_capture_is": {"inverted": "HSE06, DD-r²SCAN, HISS and r²SCAN"}, "the_hole's_capture_is": {"inverted": "HSE06, DD-r²SCAN and HISS", "not inverted": "r²SCAN"}, "range_of_λ_among_the_hybrids_as_percent_of_its_mean": 20}, "atoms_in_HSE06": {"orbital_that_takes_the_carrier": "By Löwdin's projections at x = 0.43 and one k-point, which can make like atoms differ, it has 52% on Sn1 (mostly s), 7% on O3 (mostly p), 7% on O4 (mostly p), 6% on O1 (mostly p), 6% on S1 (mostly p) and 6% on O5 (mostly p), and 0% on the half of the atoms that is furthest from the defect.", "bonds_and_near_distances_that_change_most_Å_from_+2_to_+1": ["O5–Sn1 2.230 → 2.935", "O4–Sn1 2.153 → 2.462", "Si3–O5 1.726 → 1.638", "Si2–O4 1.736 → 1.670", "O1–Sn1 2.090 → 2.153", "O5–Si1 1.679 → 1.619"], "columns": "atom | place at x = 0, in Å from the defect's middle | move to x = 1, in Å | moments at x = 0 and 1, in μB | Bader charges likewise", "nearest_atoms": ["Sn1 | -1.17 0.35 -0.97 | 0.06 -0.17 0.14 | 0.00 0.49 | 2.59 2.01", "O1 | -0.50 0.37 1.01 | 0.16 0.07 0.15 | 0.00 0.07 | -1.33 -1.36", "O2 | 0.57 0.64 -1.69 | 0.04 -0.10 0.04 | 0.00 0.07 | -1.45 -1.48", "O3 | -1.32 -1.53 -0.86 | 0.39 -0.21 0.20 | 0.00 0.10 | -1.44 -1.45", "O4 | -1.88 1.72 -2.46 | -0.14 -0.11 -0.14 | 0.00 0.08 | -1.60 -1.65", "O5 | -3.39 0.61 -0.96 | -0.60 -0.14 -0.39 | 0.00 0.04 | -1.60 -1.68", "Si1 | -3.44 1.99 -1.91 | -0.09 -0.11 -0.07 | 0.00 0.02 | 3.33 3.34", "Si2 | -0.92 2.23 -3.82 | -0.09 -0.04 0.02 | 0.00 0.01 | 3.34 3.34", "Si3 | -4.66 -0.14 -0.07 | -0.24 -0.06 -0.09 | 0.00 0.01 | 3.34 3.35", "O6 | -5.45 -1.12 -1.01 | -0.38 -0.20 0.23 | 0.00 0.00 | -1.67 -1.67"]}, "curves_in_HSE06": {"columns": "x | Q in u½Å | the cell's energy in eV above its own minimum, of S_O–Sn_Si(+2) | of S_O–Sn_Si(+1). Brackets mark a point that the curve leaves out, as one charge's electrons are changing their state there or before it, and a dash one that wasn't obtained.", "points": ["-0.68 | -5.45 | 2.642 | –", "-0.53 | -4.26 | 1.440 | (4.341)", "-0.38 | -3.03 | 0.640 | 3.298", "-0.23 | -1.86 | 0.212 | 2.530", "0.00 | 0.00 | 0.000 | 1.585", "0.14 | 1.14 | 0.056 | 1.136", "0.29 | 2.28 | 0.197 | 0.778", "0.43 | 3.42 | 0.385 | 0.498", "0.57 | 4.56 | 0.596 | 0.285", "0.71 | 5.70 | 0.816 | 0.131", "0.86 | 6.83 | 1.039 | 0.034", "1.00 | 7.97 | 1.272 | 0.000", "1.29 | 10.31 | 1.852 | 0.176", "1.53 | 12.18 | 2.529 | 0.643", "1.75 | 13.93 | 3.447 | 1.434", "1.96 | 15.66 | 4.721 | 2.629"]}, "host_crystal": {"primitive_cell_Å": ["4.9192 0.0000 0.0000", "-2.4596 4.2602 0.0000", "0.0000 0.0000 5.4160"], "supercell_matrix": [[-2, 1, 0], [-2, -3, 0], [2, 1, 2]], "nearest_image_Å": 13, "means_over_directions_in_r²SCAN": {"optical_permittivity": 2.4, "static_permittivity": 4.5, "mean_longitudinal_optical_phonon_meV": 124}, "masses_of_one_band_and_valley_in_HSE06": {"electron": {"density_of_states": 0.49, "harmonic_mean": 0.49}, "hole": {"density_of_states": 4.2, "harmonic_mean": 3.0}}}, "notes_on_the_results": {"notes_with_values_in_HSE06_unless_they_name_another_method": ["In S_O–Sn_Si(+2), Sn has left its site.", "S_O–Sn_Si(+2) is never the lowest charge (a negative U), by at least 0.24 eV: +3 and +1 are equal at 1.09 eV from the valence band's edge.", "This S_O–Sn_Si(+1) lies 1.22 eV above the lowest that was found at that charge, and so is metastable. The level between the two charges' lowest states is at 0.85 eV from the valence band's edge.", "In S_O–Sn_Si(+1), Sn has left its site.", "In HSE06, DD-r²SCAN, HISS and r²SCAN an atom moves by over 0.6 Å, so one straight vibration describes the change only roughly.", "A level that involves a strongly relaxed state can depend on the cell. "]}, "run_times": ["HSE06 relaxation and search for lower electronic states in our DFT code, 4 runs (144 atoms): 18 to 34 s each on one H100.", "HSE06 in our DFT code: both charges' relaxations, the points of both curves, and the searches for lower electronic states (144 atoms): 149 s on one H100.", "HSE06 relaxation of the perfect supercell, and band edges in the primitive cell, in our DFT code (144 atoms): 15 s on one H200.", "HSE06 electron–phonon couplings with the band edges in our DFT code (144 atoms): 136 s on one H100.", "DD-r²SCAN in our DFT code: both charges' relaxations, the points of both curves, and the searches for lower electronic states (144 atoms): 205 s on one H100.", "DD-r²SCAN relaxation of the perfect supercell, and band edges in the primitive cell, in our DFT code (144 atoms): 14 s on one H200.", "HISS in our DFT code: both charges' relaxations, the points of both curves, and the searches for lower electronic states (144 atoms): 208 s on one H100.", "HISS relaxation of the perfect supercell, and band edges in the primitive cell, in our DFT code (144 atoms): 24 s on one H200.", "r²SCAN in our DFT code: both charges' relaxations, the points of both curves, and the searches for lower electronic states (144 atoms): 651 s on 32 vCPUs (AMD EPYC 9755).", "r²SCAN relaxation of the perfect supercell, and band edges in the primitive cell, in our DFT code (144 atoms): 10 s on 32 vCPUs (AMD EPYC)."]}